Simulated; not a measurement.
{"formula": "CsCOF3", "space_group": "P2_1/c", "property": "refractive index and optical absorption", "method": {"name": "r²SCAN by independent particles, moved to HSE06's gap, without excitons, local fields, phonons or spin–orbit coupling", "program": "dft", "known_error": "In our tests on 54 crystals with direct gaps over 1.2 eV, it missed the refractive index measured below the gap by 3% on average, while Abbe numbers were about a quarter too high, and absorption near the edge was often only half the measured."}, "notes": ["The onsets share the error of HSE06's gap. In our tests on 19 crystals other than halides to which it gave over 6 eV, HSE06 missed the measured gap, mostly an edge of absorption, by 0.65 eV on average, and was usually too narrow.", "The remaining notes are on the crystal's structure and ground state.", "The gap of a halide in r²SCAN is typically 25 to 35% too narrow, by our tests."], "values": {"refractive_index_at_long_wavelengths": 1.44, "electronic_permittivity": 2.06, "refractive_index_at_589_nm": 1.44, "refractive_index_at_589_nm_by_polarisation": {"nearly perpendicular to the ab plane": 1.43, "along b": 1.44, "at 9° from a": 1.46}, "birefringence_at_long_wavelengths": 0.024, "birefringence_at_589_nm": 0.025, "abbe_number": 93, "onset_of_direct_absorption_at_1_per_μm_eV": 8.16, "onset_above_band_gap_eV": 0.15, "onset_of_direct_absorption_at_10_per_μm_eV": 9.52, "direct_absorption_at_589_nm_per_μm": 0, "efficiency_of_an_ideal_solar_cell_0.5_μm_thick_by_direct_absorption_percent": 0.0}, "structure": {"cell": {"a": 5.906, "b": 7.764, "c": 9.513, "beta": 90.67}, "sites": [["Cs", "4e", 0.2289, 0.1567, 0.1811], ["C", "4e", 0.2397, 0.7062, 0.0645], ["O", "4e", 0.0689, 0.7076, 0.5818], ["F", "4e", 0.2659, 0.6282, 0.9324], ["F", "4e", 0.2746, 0.5668, 0.1582], ["F", "4e", 0.4504, 0.703, 0.5797]], "relaxed_in": "r²SCAN", "starting_structure": "a calculated one from the Materials Project"}, "ground_state": {"method": "r²SCAN", "program": "dft", "energy_above_hull_meV_per_atom": 0, "magnetic_order": "none"}, "notes_on_the_results": {"notes": ["Every transition is moved up by 1.09 eV, which makes the least direct gap 8.06 eV, as in HSE06. The band gap in HSE06 is 8.01 eV, and without phonons nothing is absorbed between the two.", "The transition across r²SCAN's least direct gap, at Γ, is weak: its Kane energy 2|p|²/m is 0.49 eV, as a mean over polarisations. That is summed over the 3 transitions within about 0.03 eV of the lowest. The first transition at that point whose mean Kane energy is 1 eV or more lies 2.24 eV higher.", "Some polarisation reaches 1 per μm at 8.13 eV, and at 8.49 eV all of them do, a spread of 0.36 eV. The first polarisation lies at 14° from c and the last at 8° from a, 85° apart.", "Up to 15 eV, the mean ε₂, smoothed, has peaks of 0.60 at 9.8 eV and 2.3 at 12.3 eV."]}, "run_times": {"this_property": ["HSE06 single point with band energies (24 atoms, 18 k-points, bands at 7 k-points): 28 s on 16 vCPUs (AMD EPYC).", "r²SCAN single point with independent-particle optics, 2 runs (24 atoms, 40 k-points): 28 s (1 k-point for the optics, 63 empty bands) and 11 min (99 empty bands) on 4 vCPUs (AMD EPYC).", "Together these used 53 vCPU-minutes."]}}